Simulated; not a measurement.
{"formula": "WPt2Au", "space_group": "P4/mmm", "property": "orbital make-up of the electronic states", "method": {"name": "r²SCAN, with Löwdin's projections of the states", "program": "our DFT code", "known_error": "In our tests on 61 crystals, our DFT code and VASP agreed within 0.05 eV on a centre and 1 point on a share nine times in ten, but another choice of orbitals often changes a share by 10 to 60% of itself, and typically moves a centre by 0.1 eV, or by 0.3 for an early metal's d and 0.7 for a metal's p."}, "notes": ["Our DFT code projects the states on free atoms' orbitals, made orthogonal by Löwdin's method, and our own script averages over energy, so counts and shares are approximate.", "A shell's centre is the mean energy of the middle 80% of its filled states, over all its element's atoms, and its marks are the means around their 10% and 90% points. Its count includes its share of the bonds, so a formally empty shell has one too.", "Energies are from the Fermi level, and states are counted down to −12 eV, or −17 for W 5d. A shell may have gaps between its marks, so its centre is a mean and needn't be a level. Weight in a distant band can pull a mark far out, and the centre too.", "Densities of states are of both spins, and are converged to about 5%, except beside narrow peaks and in dips. Those at the Fermi level are averaged over about 0.1 eV, so beside a steep edge they take in its tail.", "The rest of the states lies in shells that aren't named, such as most elements' outer s, or in no orbital, as between the atoms. Most metals' empty p shells aren't projected on, so their neighbours' counts and shares take in part of that weight.", "These states are calculated without spin–orbit coupling, which would split Au 5d, Pt 5d and W 5d."], "structure": {"cell": {"a": 2.815, "c": 8.018}, "sites": [["W", "1a", 0, 0, 0], ["Pt", "2h", 0.5, 0.5, 0.2309], ["Au", "1b", 0, 0, 0.5]], "relaxed_in": "r²SCAN", "starting_structure": "a calculated one from the Alexandria database"}, "values": {"filled_shells": {"W 5d": {"electrons_per_atom": 4.9, "centre_eV": -3.5, "lower_mark_eV": -6.6, "upper_mark_eV": -0.6}, "Pt 5d": {"electrons_per_atom": 8.9, "centre_eV": -3.89, "lower_mark_eV": -6.3, "upper_mark_eV": -1.4}, "Au 5d": {"electrons_per_atom": 9.7, "centre_eV": -4.18, "lower_mark_eV": -6.3, "upper_mark_eV": -1.9}}, "states_at_the_fermi_level_per_eV_per_atom": 0.48, "mean_states_per_eV_per_atom_in_ranges_from_the_fermi_level": {"−1.5 to 0 eV": 0.67, "−0.3 to 0 eV": 0.61, "0 to 0.3 eV": 0.4, "0 to 1.5 eV": 0.51}, "shares_at_the_fermi_level_percent": {"W 5d": 39, "Pt 5d": 38, "Au 5d": 8, "the rest": 15}, "states_at_the_fermi_level_per_eV_per_atom_of_its_element": {"W 5d": 0.75, "Pt 5d": 0.37, "Au 5d": 0.15}}, "ground_state": {"method": "r²SCAN", "program": "our DFT code", "energy_above_hull_meV_per_atom": 49, "magnetic_order": "none"}, "notes_on_the_results": {"notes": ["Within 1.5 eV of the Fermi level the density of states, per eV and atom and averaged over about 0.1 eV, is highest (1.05) at the lower end of that range. Within 1.5 eV of the Fermi level it is lowest (0.40) at +0.15 eV."]}, "run_times": {"this_property": ["Our DFT code, r²SCAN single point with density of states (4 atoms, 845 k-points, 4,232-point k-mesh for the density of states): 22 s on 4 vCPUs (AMD EPYC)."]}}